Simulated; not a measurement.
{"formula": "Li2IrO3", "space_group": "C2/c", "property": "magnetic ground state among collinear orders", "method": {"name": "r²SCAN", "program": "dft", "known_error": "On insulators without a U in our tests, it told rightly whether a magnet has a net moment or is an antiferromagnet in 124 of 135, missed measured ordered moments by 0.4 μB on average, and gave an order to 9 of 22 that really have none. Its competing phases and elements may have used any of our builds. Put on one zero, their energies agreed within 0.13 meV per atom in nine of ten, but about one magnetic run in fifty ended in another state."}, "notes": ["The values leave out spin–orbit coupling."], "caution": "Some of these results are doubtful; see the notes after them.", "values": {"magnetic_order": "none", "kind_of_order_is_decided_in_this_method": true, "net_moment_μB_per_formula_unit": 0.0}, "structure": {"cell": {"a": 5.875, "b": 8.089, "c": 9.289, "beta": 105.73}, "sites": [["Li", "8f", 0.0723, 0.1171, 0.4065], ["Li", "8f", 0.2453, 0.1396, 0.7444], ["Ir", "8f", 0.0762, 0.3888, 0.9234], ["O", "8f", 0.0835, 0.3621, 0.4118], ["O", "8f", 0.1019, 0.1423, 0.9203], ["O", "8f", 0.2265, 0.3909, 0.7537]], "relaxed_in": "r²SCAN", "starting_structure": "a calculated one from the Materials Project"}, "ground_state": {"method": "r²SCAN", "program": "dft", "energy_above_hull_meV_per_atom": 0}, "notes_on_the_results": {"notes": ["The crystal's relaxation began in space group Fddd with 24 atoms in the primitive cell, and didn't keep that symmetry.", "No moments survive from a start with parallel spins.", "In our tests on compounds of Rh, Ir, Pd, Pt or Au with oxygen or a halogen, so narrow a gap in r²SCAN was typically 45 to 65% narrower than HSE06's, which may itself be too wide."]}}